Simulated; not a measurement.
{"formula": "Sn3GeO8", "space_group": "Immm", "property": "point defect", "of": {"defect": "Sb on Ge's site"}, "method": {"name": "r²SCAN supercell at one k-point, searched from several starting structures in PBEsol, relaxed in VASP, given its energies by single points in our DFT code, corrected for its size, and set against HSE06's band edges, with VASP's changes of energy in a larger supercell of 252 atoms", "program": "VASP 6.6.1 for the supercells' structures, with our DFT code for their energies, our DFT code for the band edges and the permittivity, and pydefect 0.10.1 for the correction", "known_error": "Twenty donors' levels were 0.15 eV from measured ones on average, but the seven deeper than 0.1 eV were 0.4 off and the worst 1.4; formation energies were 0.5 eV off for Schottky and Frenkel pairs, nearly all in halides, and a like calculation of neutral oxygen vacancies was 0.8 eV off; those tests had no larger supercell. All those tests but the oxygen vacancies' had VASP's energies for the supercells, and not our DFT code's. The cells weren't relaxed again in our DFT code, which would usually change the energies only slightly."}, "notes": ["Charges from +1 to −1 were calculated, in a supercell of 96 atoms whose images lie 11.2 Å apart. There, at one mean-value k-point, away from Γ, VASP relaxed nine defect structures with PBEsol, and then, with r²SCAN, the best at each charge that the defect held. A relaxation stops, often at its first step in the second functional, once it is predicted to gain under 4 meV more in the first or 8 meV in the second, and that gain is counted. One that runs out of steps may have up to 50 meV left. The size correction (after Kumagai and Oba) uses a static permittivity of 10.2 to 13.8 by axis.", "O₂ is taken as no richer than at 1000 K and 1 bar, and all else is at 0 K.", "The remaining notes are on the crystal's structure and ground state.", "The gap of an oxide of Zn, Cd, In or tetravalent Sn in r²SCAN is often half the real one."], "caution": "Some of these results are doubtful; see the notes after them.", "structure": {"cell": {"a": 6.239, "b": 6.609, "c": 6.627}, "sites": [["Sn", "2a", 0, 0, 0], ["Sn", "4f", 0.2494, 0.5, 0], ["Ge", "2b", 0, 0.5, 0.5], ["O", "4g", 0, 0.3028, 0], ["O", "4h", 0, 0.2028, 0.5], ["O", "8m", 0.2675, 0, 0.1874]], "relaxed_in": "r²SCAN", "starting_structure": "an ordered model of a disordered alloy, made by putting other elements into a structure from the Materials Project or the Crystallography Open Database and relaxing it with the learned potential PET-OMat"}, "values": {"host_band_gap_eV": 2.88, "stable_charges": [1, 0], "further_charges_may_be_stable": true, "transition_levels": [{"charges": "+1/0", "above_valence_band_eV": 2.85, "below_conduction_band_eV": 0.02, "kind": "shallow donor"}], "formation_energy_with_fermi_level_at_valence_band_top_eV": {"+1": -2.98, "0": -0.12}, "formation_energy_with_fermi_level_in_mid_gap_eV": -1.54, "growth_for_these_energies": {"favours_the_defect": "most", "chemical_potentials_from_elements_at_0_K_eV": {"Sb": -2.3, "Ge": -3.25}, "in_equilibrium_with": ["the phases into which the crystal would decompose, in its place", "solid SnO₂ from the Materials Project", "solid SbO₂ from the Materials Project"]}}, "ground_state": {"method": "r²SCAN", "program": "our DFT code", "energy_above_hull_meV_per_atom": 35, "magnetic_order": "none"}, "notes_on_the_results": {"notes": ["Its formation energy is below zero at every Fermi level, so either the crystal takes up this defect in bulk, or a competing phase that would limit it isn't listed.", "Aligned by the mean electrostatic potential, HSE06's valence-band top lies 0.90 eV below r²SCAN's, and its conduction-band bottom 0.19 eV above r²SCAN's, whose gap is 1.78 eV with the supercell's settings. These values leave out spin–orbit coupling, which hardly changes the ground state's gap. Unless it is said below, a deep level stays put while those edges move, so its depth changes by that edge's shift.", "The formation energies and levels are from single points in our DFT code with r²SCAN, at the same k-point, on the structures that VASP relaxed: the perfect cell's and the defect's at a charge of +1. The elements' energies are our DFT code's too, as the chemical potentials are. The structures, the spins, the orbitals that decide which states count, the band masses and the changes in the larger supercell are VASP's. So are r²SCAN's own gap and band edges above.", "With r²SCAN, VASP also relaxed the states that are stable or nearly so in a larger supercell, of 252 atoms whose images lie 14.6 Å apart, and corrected them likewise. That changed their energies by −0.04 eV at +1. The results include those changes, while the structures and any other state's energy are the first cell's. Counting from the valence-band top, the first cell alone gave (+1/0) shallow, about 0.02 eV from the conduction-band bottom by a hydrogen-like model.", "The level (+1/0) is shallow: no deeper state of its electron was found by a search that began in PBEsol, and a hydrogen-like model with a calculated band mass of 0.23 free-electron masses binds it by roughly 0.02 eV.", "At a charge of +1, it has 6 O at 1.99 Å, where Ge had 6 O at 1.91 to 1.96 Å.", "These energies put the crystal 35 meV per atom above its competing phases of other formulas, so it is taken as level with them, which narrows the chemical potentials' range or fixes them.", "At a charge of −1 the extra electrons spread widely from each of the search's usual starting structures that settled in PBEsol, whose conduction band lies too low. So four distorted starting structures were relaxed again at a k-point where that band lies 0.89 eV higher. None gave a settled structure with those electrons localised in the gap. A DX centre isn't ruled out.", "Only the nearest neighbours are listed, so longer bonds may be left out. HSE06 often makes so wide a gap too narrow, by a few tenths of an eV or, in the widest, by over 2 eV, so levels may lie further from one edge or both than is given, and one just inside the true gap may be missed. The edges' error also passes into the formation energies of charged states, and of those with a shallow or localised carrier."]}, "run_times": {"this_property": ["Our DFT code, r²SCAN single point, 3 runs: from 4 s (12 atoms, 4×4×4 k-mesh) to 26 s (96 atoms, 1 k-point) on 4 vCPUs, summing to 54 s.", "Our DFT code, HSE06 single point (12 atoms, 4×4×4 k-mesh): 16 s on 16 vCPUs (AMD EPYC).", "Our DFT code, r²SCAN single point with band energies (12 atoms, 5×5×5 k-mesh, bands at 4 k-points): 7 s on 4 vCPUs (AMD EPYC).", "Our DFT code, r²SCAN DFPT Γ-point phonons, permittivity and Born charges with their ground state (12 atoms, 108 k-points, further k-points of its own for the field's response): 29 s on 16 vCPUs (AMD EPYC).", "pydefect, finite-size charge corrections, 12 runs: 2 to 3 s each on 4 vCPUs, summing to 26 s.", "Its runs, timed or not, include those on the perfect crystal, and any on an element, but not those behind its hull of competing phases."]}}